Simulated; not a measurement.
{"formula": "Ba2AuGe", "space_group": "Cmcm", "property": "orbital make-up of the electronic states", "method": {"name": "r²SCAN, with Löwdin's projections of the states", "program": "our DFT code", "known_error": "In our tests on 61 crystals, our DFT code and VASP agreed within 0.05 eV on a centre and 1 point on a share nine times in ten, but another choice of orbitals often changes a share by 10 to 60% of itself, and typically moves a centre by 0.1 eV, or by 0.3 for an early metal's d and 0.7 for a metal's p."}, "notes": ["Our DFT code projects the states on free atoms' orbitals, made orthogonal by Löwdin's method, and our own script averages over energy, so counts and shares are approximate.", "A shell's centre is the mean energy of the middle 80% of its filled states, over all its element's atoms, and its marks are the means around their 10% and 90% points. Its count includes its share of the bonds, so a formally empty shell has one too.", "Energies are from the Fermi level, and states are counted down to −12 eV, or −17 for Ba 5p, Ge 4s and Ge 4p. A shell may have gaps between its marks, so its centre is a mean and needn't be a level. Weight in a distant band can pull a mark far out, and the centre too.", "Densities of states are of both spins, and are converged to about 5%, except beside narrow peaks and in dips. Those at the Fermi level are averaged over about 0.1 eV, so beside a steep edge they take in its tail.", "The rest of the states lies in shells that aren't named, such as most elements' outer s, or in no orbital, as between the atoms. Most metals' empty p shells aren't projected on, so their neighbours' counts and shares take in part of that weight.", "The empty d shell of Ba is projected on for the shares, and not for the counts.", "The d shell of Ba is wide enough to take in part of the neighbours' states, so its weight at the Fermi level can be too high.", "These states are calculated without spin–orbit coupling, which would split Au 5d and Ba 5p."], "values": {"filled_shells": {"Ba 5p": {"electrons_per_atom": 6.0, "centre_eV": -14.15, "lower_mark_eV": -14.5, "upper_mark_eV": -13.7}, "Au 5d": {"electrons_per_atom": 9.9, "centre_eV": -4.79, "lower_mark_eV": -5.0, "upper_mark_eV": -4.6}, "Ge 4s": {"electrons_per_atom": 1.6, "centre_eV": -7.86, "lower_mark_eV": -9.7, "upper_mark_eV": -5.0}, "Ge 4p": {"electrons_per_atom": 3.5, "centre_eV": -1.81, "lower_mark_eV": -6.0, "upper_mark_eV": -0.5}}, "states_at_the_fermi_level_per_eV_per_atom": 0.56, "mean_states_per_eV_per_atom_in_ranges_from_the_fermi_level": {"−1.5 to 0 eV": 0.49, "−0.3 to 0 eV": 0.58, "0 to 0.3 eV": 0.51, "0 to 1.5 eV": 0.89}, "shares_at_the_fermi_level_percent": {"Ba 5d": 54, "Ge 4p": 14, "Ge 4s": 1, "Au 5d": 1, "the rest": 30}, "states_at_the_fermi_level_per_eV_per_atom_of_its_element": {"Ba 5d": 0.61, "Au 5d": 0.02, "Ge 4s": 0.027, "Ge 4p": 0.31}}, "structure": {"cell": {"a": 4.944, "b": 26.1, "c": 4.425}, "sites": [["Ba", "4c", 0, 0.0643, 0.25], ["Ba", "4c", 0, 0.3145, 0.25], ["Au", "4c", 0, 0.19, 0.25], ["Ge", "4c", 0, 0.4706, 0.25]], "relaxed_in": "r²SCAN", "starting_structure": "a calculated one from the Alexandria database"}, "ground_state": {"method": "r²SCAN", "program": "our DFT code", "energy_above_hull_meV_per_atom": 53, "magnetic_order": "none"}, "notes_on_the_results": {"notes": ["Within 1.5 eV of the Fermi level the density of states, per eV and atom and averaged over about 0.1 eV, is highest (1.28) at +0.85 eV. Within 1.5 eV of the Fermi level it is lowest (0.33) at the lower end of that range."]}, "run_times": {"this_property": ["Our DFT code, r²SCAN single point with density of states, 2 runs (8 atoms, 392 k-points, 2,940-point k-mesh for the density of states): 45 to 54 s each on 16 vCPUs (AMD EPYC).", "Of these, the runs added for the analysis of the shells (methods run: r²SCAN) used 14 vCPU-minutes.", "Of these, the runs added for the analysis of the Fermi level (methods run: r²SCAN) used 12 vCPU-minutes.", "A calculation may also rest on runs that weren't added for it."]}}